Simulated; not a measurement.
{"material": "ZrGa₂ on GaN(10-10)", "family": "contacts to nitride semiconductors", "design": {"semiconductor": "GaN", "face": "(10-10)", "contact": "ZrGa2"}, "name": "ZrGa₂ on GaN(10-10)", "semiconductor": "GaN", "semiconductor_face": "(10-10)", "contact": "ZrGa2", "contact_structure": "relaxed from COD 1522709", "contact_space_group": "Cmmm", "spin": "none, so any magnetic order is left out", "terminating_element": null, "segregated_element": null, "method": "Periodic cells of alternating semiconductor and contact, each with two interfaces and its own orientation of the contact, which takes the strain. The learned potential PET-MAD chose each cell's endings and arrangement. Our DFT code then relaxed all but the semiconductor's middle in r²SCAN (PAW, 480 eV). A barrier joins r²SCAN's Fermi level to the bulk's HSE06 band edges through the electrostatic potential in that middle, with spin–orbit coupling in the valence edge. It and the interface energy are means of the cell's two interfaces. The interface energy is against the bulk semiconductor and the strained contact, whose strain energy is the learned potential's, at the chemical potentials given, which are in the middle of any range that is left free, and against the pure element for any added atoms. That with no reservoir has each cell at the potentials that favour it least, of those that the two crystals allow. A relaxation has settled once its forces are under 0.12 eV/Å and the next step promises under 0.03 eV, or once they are under 0.35 eV/Å and two steps have gained under 0.03 eV.", "check_against_measurements": {"summary": "This method failed its comparison with measurements on such contacts. Against published electron barriers of 13 contacts on GaN and AlN, it was 1.16 eV off (root mean square), though studies of n-type and p-type layers differ by more than that among themselves. Within one study, the difference between two contacts was 1.00 eV off, which is worse than the 0.42 eV of predicting none. AlGaN₂, BN, most compounds and interface energies are unchecked. That comparison came before the search was made to favour stoichiometric faces, and a rerun of most of its cases was still worse than predicting none. The calculated gaps of GaN and AlN are 3.15 and 5.61 eV, against a measured 3.43 (Liu et al., MRS Proceedings) and 6.02 (Physical Review B 82, 075208, 2010). So these values are this method's, and aren't known to be a real contact's.", "properties": {}}, "notes": ["every interface is clean and at 0 K; the search lets the outer 3 to 4 Å of each crystal mix, which for a reactive metal can take up most or all of the contact, as that may be only 11 Å thick", "the search is short and can miss the lowest arrangement, and the barriers have no image lowering or band bending", "the k-mesh is shifted to leave out the zone's centre, so states at a band's very edge aren't sampled; a negative barrier means that the Fermi level lies in the band, and its size is rough", "VASP supplied the band edges' small steps from the k-mesh to the true extrema, and the spin–orbit shift", "in choosing the cells, any more or less N than a stoichiometric face has was priced at whichever end of the semiconductor's range of chemical potentials favours it least"], "caution": "Some of these results are doubtful; see the notes after them.", "electron_barrier_eV": 0.72, "hole_barrier_eV": 2.43, "hse06_band_gap_eV": 3.15, "interface_energy_J_per_m2": 1.09, "interface_energy_with_no_reservoir_J_per_m2": 1.57, "values_are": "means over the cells", "cells_without_a_result": 0, "barrier_standard_error_eV": 0.19, "barrier_standard_error_is": "from the 0.27 eV by which such a contact's cells usually scatter", "chemical_potentials_against_the_elements_eV": {"Ga": -0.46, "N": -0.84, "Zr": -0.93}, "cells": [{"contact_face": "(021)", "contact_strains_percent": [6.9, 1.5], "area_angstrom2": 66.2, "formula": "Ga87N61Zr18", "electron_barrier_eV": 0.78, "hole_barrier_eV": 2.37, "interface_energy_J_per_m2": 1.09, "k_mesh": [4, 4, 1], "largest_force_eV_per_angstrom": 0.105, "relaxation_settled": true, "thickest_mixed_layer_angstrom": 2.0, "contact_atoms": 45, "contact_atoms_over_3.6_angstrom_from_the_semiconductors": 22, "structure_from_the_learned_potential": {"lattice_angstrom": [[6.377, 5.194, 0.0], [-6.377, 5.194, 0.0], [1.724, 1.027, 34.084]], "species": ["Ga", "Ga", "Ga", "Ga", "Zr", "Ga", "Zr", "Ga", "N", "Zr", "Zr", "Zr", "Ga", "Ga", "Ga", "Ga", "N", "N", "Ga", "N", "N", "N", "N", "Ga", "Ga", "N", "Ga", "N", "Ga", "Ga", "Ga", "N", "N", "N", "Ga", "Ga", "N", "N", "N", "N", "N", "Ga", "Ga", "Ga", "Ga", "Ga", "N", "Ga", "N", "Ga", "N", "Ga", "N", "Ga", "N", "Ga", "N", "Ga", "N", "Ga", "N", "Ga", "N", "Ga", "N", "Ga", "N", "Ga", "N", "Ga", "N", "Ga", "N", "Ga", "N", "Ga", "N", "Ga", "N", "Ga", "N", "Ga", "N", "Ga", "N", "Ga", "N", "Ga", "N", "Ga", "N", "Ga", "N", "Ga", "N", "Ga", "N", "Ga", "N", "Ga", "N", "Ga", "N", "Ga", "N", "Ga", "N", "Ga", "N", "Ga", "Ga", "Ga", "N", "N", "Ga", "N", "N", "N", "Ga", "N", "Ga", "Ga", "Ga", "N", "N", "N", "N", "Ga", "N", "Zr", "N", "Ga", "Ga", "Ga", "Zr", "Zr", "Zr", "Ga", "Ga", "Zr", "Ga", "Ga", "Ga", "Ga", "Ga", "Ga", "Zr", "Zr", "Ga", "Ga", "Zr", "Zr", "Ga", "Ga", "Ga", "Ga", "Ga", "Ga", "Zr", "Zr", "Ga", "Ga", "Zr", "Zr", "Ga", "Ga"], "cartesian_positions_angstrom": [[-0.201, 10.1, -14.603], [2.941, 7.523, -14.416], [-2.292, 7.479, -14.5], [0.868, 4.476, -14.321], [-3.807, 5.171, -13.34], [2.852, 5.606, -12.582], [-0.686, 5.918, -12.628], [0.156, 0.854, -12.292], [-2.632, 6.957, -12.541], [-1.341, 8.826, -12.28], [-1.701, 2.94, -12.12], [1.946, 2.94, -12.161], [1.482, 7.879, -12.016], [1.597, 5.212, -10.151], [-4.784, 5.197, -10.154], [-1.656, 5.09, -10.162], [-1.576, 8.548, -10.14], [1.621, 3.238, -10.092], [4.805, 5.328, -10.056], [-1.625, 3.109, -10.056], [1.598, 8.439, -10.07], [-0.038, 5.83, -9.278], [-3.178, 5.833, -9.219], [-0.02, 7.81, -9.219], [-3.124, 7.799, -9.207], [3.157, 5.833, -9.17], [0.041, 2.583, -9.167], [0.044, 0.655, -9.13], [3.13, 7.767, -9.133], [-0.007, 5.194, -7.366], [-3.193, 5.195, -7.35], [-0.005, 8.412, -7.366], [0.004, 3.245, -7.359], [3.198, 3.22, -7.368], [3.183, 5.17, -7.328], [0.009, 10.367, -7.314], [-3.194, 3.242, -7.334], [-1.593, 5.829, -6.452], [1.585, 5.829, -6.449], [4.78, 5.829, -6.438], [-4.776, 5.833, -6.429], [1.599, 2.594, -6.435], [-1.592, 2.595, -6.431], [1.586, 7.786, -6.426], [-1.591, 7.783, -6.43], [1.591, 5.193, -4.592], [1.596, 3.239, -4.606], [-1.593, 5.193, -4.595], [-1.593, 3.238, -4.603], [4.782, 5.193, -4.587], [-1.595, 8.431, -4.604], [-4.78, 5.193, -4.585], [1.591, 8.431, -4.6], [0.0, 2.599, -3.682], [0.0, 0.642, -3.682], [-3.188, 2.599, -3.682], [3.188, 5.836, -3.682], [3.188, 2.599, -3.682], [-3.188, 5.836, -3.682], [0.0, 7.792, -3.682], [0.0, 5.836, -3.682], [3.188, 5.196, -1.841], [3.188, 3.239, -1.841], [0.0, 5.196, -1.841], [0.0, 3.239, -1.841], [0.0, 0.002, -1.841], [0.0, 8.433, -1.841], [-3.188, 5.196, -1.841], [-3.188, 3.239, -1.841], [1.594, 2.599, -0.92], [-4.783, 5.836, -0.92], [-1.594, 2.599, -0.92], [4.783, 5.836, -0.92], [-1.594, 7.792, -0.92], [-1.594, 5.836, -0.92], [1.594, 7.792, -0.92], [1.594, 5.836, -0.92], [4.783, 5.196, 0.92], [-1.594, 8.433, 0.92], [1.594, 5.196, 0.92], [1.594, 3.239, 0.92], [-4.783, 5.196, 0.92], [1.594, 8.433, 0.92], [-1.594, 5.196, 0.92], [-1.594, 3.239, 0.92], [3.188, 2.599, 1.841], [-3.188, 5.836, 1.841], [0.0, 2.599, 1.841], [0.0, 0.642, 1.841], [0.0, 7.792, 1.841], [0.0, 5.836, 1.841], [-3.188, 2.599, 1.841], [3.188, 5.836, 1.841], [0.0, 0.002, 3.682], [0.0, 8.433, 3.682], [3.188, 5.196, 3.682], [3.188, 3.239, 3.682], [-3.188, 5.196, 3.682], [-3.188, 3.239, 3.682], [0.0, 5.196, 3.682], [0.0, 3.239, 3.682], [-1.593, 7.782, 4.571], [-1.595, 5.827, 4.622], [1.588, 2.597, 4.576], [-4.777, 5.837, 4.608], [1.598, 7.794, 4.585], [1.585, 5.838, 4.609], [-1.594, 2.607, 4.602], [4.788, 5.843, 4.6], [4.803, 5.189, 6.417], [1.572, 5.19, 6.435], [-4.764, 5.211, 6.436], [-1.589, 8.43, 6.409], [1.571, 3.24, 6.417], [-1.592, 5.203, 6.469], [1.605, 8.45, 6.438], [-1.602, 3.253, 6.478], [3.195, 5.861, 7.279], [-3.195, 7.806, 7.281], [0.003, 0.674, 7.344], [3.175, 7.807, 7.347], [0.004, 7.795, 7.314], [-0.002, 2.625, 7.374], [-3.176, 5.836, 7.414], [-0.006, 5.842, 7.409], [3.111, 3.435, 9.028], [0.025, 8.549, 9.084], [-6.046, 5.304, 9.184], [0.05, 3.244, 9.239], [3.168, 5.493, 9.353], [3.079, 7.917, 9.334], [-0.059, 5.323, 9.362], [-3.176, 5.401, 9.385], [-1.64, 8.186, 10.076], [1.711, 2.527, 10.348], [-1.598, 3.098, 10.537], [1.342, 7.872, 10.536], [5.155, 5.448, 11.308], [1.514, 5.084, 11.594], [-1.734, 6.126, 11.791], [-3.559, 3.991, 12.61], [-0.085, 1.852, 12.68], [3.72, 3.658, 12.584], [0.683, 6.74, 13.164], [-4.151, 6.521, 13.288], [-1.017, 4.02, 13.462], [0.121, 9.379, 13.712], [3.502, 6.52, 13.597], [-1.556, 7.095, 14.464], [1.75, 4.301, 14.331], [-3.127, 4.8, 15.344], [0.108, 2.164, 15.409], [1.435, 7.498, 15.651], [4.651, 4.915, 15.752], [-3.676, 7.468, 16.261], [-0.478, 4.854, 16.16], [-5.643, 4.774, 16.646], [-2.487, 2.195, 16.529], [-1.052, 7.491, 17.137], [2.135, 4.965, 17.054], [-2.694, 5.319, 18.053], [0.534, 2.85, 18.195], [2.028, 8.224, 18.582], [5.178, 5.839, 18.61], [0.096, 5.497, 19.077], [3.145, 3.042, 19.017]]}, "structure_relaxed_in_r2scan": {"lattice_angstrom": [[6.377, 5.194, 0.0], [-6.377, 5.194, 0.0], [1.668, 0.986, 34.054]], "species": ["Ga", "Ga", "Ga", "Ga", "Zr", "Ga", "Zr", "Ga", "N", "Zr", "Zr", "Zr", "Ga", "Ga", "Ga", "Ga", "N", "N", "Ga", "N", "N", "N", "N", "Ga", "Ga", "N", "Ga", "N", "Ga", "Ga", "Ga", "N", "N", "N", "Ga", "Ga", "N", "N", "N", "N", "N", "Ga", "Ga", "Ga", "Ga", "Ga", "N", "Ga", "N", "Ga", "N", "Ga", "N", "Ga", "N", "Ga", "N", "Ga", "N", "Ga", "N", "Ga", "N", "Ga", "N", "Ga", "N", "Ga", "N", "Ga", "N", "Ga", "N", "Ga", "N", "Ga", "N", "Ga", "N", "Ga", "N", "Ga", "N", "Ga", "N", "Ga", "N", "Ga", "N", "Ga", "N", "Ga", "N", "Ga", "N", "Ga", "N", "Ga", "N", "Ga", "N", "Ga", "N", "Ga", "N", "Ga", "N", "Ga", "N", "Ga", "Ga", "Ga", "N", "N", "Ga", "N", "N", "N", "Ga", "N", "Ga", "Ga", "Ga", "N", "N", "N", "N", "Ga", "N", "Zr", "N", "Ga", "Ga", "Ga", "Zr", "Zr", "Zr", "Ga", "Ga", "Zr", "Ga", "Ga", "Ga", "Ga", "Ga", "Ga", "Zr", "Zr", "Ga", "Ga", "Zr", "Zr", "Ga", "Ga", "Ga", "Ga", "Ga", "Ga", "Zr", "Zr", "Ga", "Ga", "Zr", "Zr", "Ga", "Ga"], "cartesian_positions_angstrom": [[-0.2, 10.125, -14.615], [2.934, 7.559, -14.418], [-2.357, 7.474, -14.449], [0.805, 4.452, -14.214], [-3.84, 5.188, -13.341], [2.744, 5.65, -12.55], [-0.709, 5.974, -12.555], [0.155, 0.908, -12.3], [-2.644, 6.946, -12.52], [-1.419, 8.912, -12.317], [-1.712, 2.956, -12.106], [1.957, 2.922, -12.137], [1.461, 7.956, -12.042], [1.619, 5.211, -10.16], [-4.78, 5.212, -10.194], [-1.653, 5.09, -10.152], [-1.567, 8.535, -10.149], [1.623, 3.243, -10.072], [4.799, 5.337, -10.08], [-1.625, 3.11, -10.046], [1.599, 8.446, -10.072], [-0.02, 5.843, -9.272], [-3.179, 5.84, -9.217], [-0.014, 7.821, -9.226], [-3.116, 7.803, -9.213], [3.164, 5.837, -9.152], [0.043, 2.58, -9.172], [0.045, 0.655, -9.141], [3.127, 7.769, -9.137], [-0.0, 5.199, -7.382], [-3.194, 5.198, -7.363], [-0.003, 8.418, -7.357], [0.004, 3.25, -7.351], [3.2, 3.224, -7.359], [3.187, 5.174, -7.333], [0.011, 10.372, -7.332], [-3.193, 3.246, -7.326], [-1.59, 5.831, -6.454], [1.586, 5.831, -6.443], [4.785, 5.834, -6.433], [-4.776, 5.836, -6.428], [1.6, 2.596, -6.439], [-1.59, 2.598, -6.434], [1.588, 7.788, -6.428], [-1.589, 7.785, -6.433], [1.591, 5.193, -4.598], [1.596, 3.239, -4.602], [-1.593, 5.194, -4.604], [-1.593, 3.239, -4.598], [4.783, 5.194, -4.594], [-1.594, 8.431, -4.598], [-4.78, 5.194, -4.592], [1.592, 8.432, -4.595], [0.0, 2.599, -3.682], [0.0, 0.642, -3.682], [-3.188, 2.599, -3.682], [3.188, 5.836, -3.682], [3.188, 2.599, -3.682], [-3.188, 5.836, -3.682], [0.0, 7.792, -3.682], [0.0, 5.836, -3.682], [3.188, 5.196, -1.841], [3.188, 3.239, -1.841], [0.0, 5.196, -1.841], [0.0, 3.239, -1.841], [0.0, 0.002, -1.841], [0.0, 8.433, -1.841], [-3.188, 5.196, -1.841], [-3.188, 3.239, -1.841], [1.594, 2.599, -0.92], [-4.783, 5.836, -0.92], [-1.594, 2.599, -0.92], [4.783, 5.836, -0.92], [-1.594, 7.792, -0.92], [-1.594, 5.836, -0.92], [1.594, 7.792, -0.92], [1.594, 5.836, -0.92], [4.783, 5.196, 0.92], [-1.594, 8.433, 0.92], [1.594, 5.196, 0.92], [1.594, 3.239, 0.92], [-4.783, 5.196, 0.92], [1.594, 8.433, 0.92], [-1.594, 5.196, 0.92], [-1.594, 3.239, 0.92], [3.188, 2.599, 1.841], [-3.188, 5.836, 1.841], [0.0, 2.599, 1.841], [0.0, 0.642, 1.841], [0.0, 7.792, 1.841], [0.0, 5.836, 1.841], [-3.188, 2.599, 1.841], [3.188, 5.836, 1.841], [0.0, 0.002, 3.682], [0.0, 8.433, 3.682], [3.188, 5.196, 3.682], [3.188, 3.239, 3.682], [-3.188, 5.196, 3.682], [-3.188, 3.239, 3.682], [0.0, 5.196, 3.682], [0.0, 3.239, 3.682], [-1.593, 7.781, 4.577], [-1.594, 5.828, 4.614], [1.589, 2.596, 4.582], [-4.775, 5.836, 4.603], [1.6, 7.794, 4.593], [1.588, 5.84, 4.602], [-1.597, 2.603, 4.608], [4.788, 5.842, 4.592], [4.806, 5.185, 6.424], [1.586, 5.19, 6.44], [-4.759, 5.212, 6.447], [-1.585, 8.427, 6.403], [1.577, 3.245, 6.408], [-1.59, 5.204, 6.471], [1.612, 8.451, 6.435], [-1.608, 3.254, 6.467], [3.204, 5.839, 7.286], [-3.194, 7.819, 7.288], [0.007, 0.674, 7.331], [3.177, 7.779, 7.353], [0.01, 7.796, 7.317], [-0.004, 2.618, 7.358], [-3.17, 5.846, 7.414], [0.002, 5.84, 7.398], [3.136, 3.459, 9.034], [0.043, 8.571, 9.063], [-6.017, 5.322, 9.192], [0.04, 3.224, 9.203], [3.206, 5.515, 9.396], [3.106, 7.831, 9.342], [-0.034, 5.317, 9.334], [-3.123, 5.5, 9.394], [-1.61, 8.208, 10.085], [1.737, 2.543, 10.314], [-1.612, 3.108, 10.511], [1.314, 7.828, 10.528], [5.226, 5.424, 11.349], [1.456, 5.063, 11.563], [-1.738, 6.138, 11.762], [-3.549, 3.964, 12.561], [-0.053, 1.956, 12.622], [3.675, 3.675, 12.566], [0.671, 6.693, 13.189], [-4.16, 6.537, 13.285], [-1.096, 4.005, 13.544], [0.146, 9.374, 13.727], [3.485, 6.514, 13.611], [-1.59, 7.101, 14.451], [1.774, 4.256, 14.384], [-3.164, 4.794, 15.294], [0.081, 2.122, 15.39], [1.446, 7.539, 15.64], [4.627, 4.904, 15.755], [-3.696, 7.476, 16.252], [-0.515, 4.821, 16.166], [-5.676, 4.771, 16.696], [-2.5, 2.18, 16.568], [-1.059, 7.47, 17.111], [2.1, 4.988, 17.073], [-2.776, 5.284, 17.998], [0.468, 2.873, 18.164], [1.929, 8.146, 18.61], [5.099, 5.833, 18.679], [0.04, 5.544, 19.073], [3.113, 3.013, 18.959]]}}, {"contact_face": "(010)", "contact_strains_percent": [6.3, -5.2], "area_angstrom2": 66.2, "formula": "Ga111N72Zr23", "electron_barrier_eV": 0.65, "hole_barrier_eV": 2.5, "interface_energy_J_per_m2": 1.09, "rough_electron_barriers_at_the_semiconductors_upper_and_lower_faces_from_the_field_in_its_middle_eV": [0.82, 0.48], "k_mesh": [4, 4, 1], "largest_force_eV_per_angstrom": 0.044, "relaxation_settled": true, "thickest_mixed_layer_angstrom": 0.0, "contact_atoms": 62, "contact_atoms_over_3.6_angstrom_from_the_semiconductors": 48, "structure_from_the_learned_potential": {"lattice_angstrom": [[3.188, 5.194, 0.0], [-9.565, 5.194, 0.0], [-2.846, 3.455, 42.59]], "species": ["Zr", "Zr", "Zr", "Zr", "Ga", "Ga", "Ga", "Ga", "Ga", "Ga", "Ga", "Ga", "Zr", "Zr", "Zr", "Zr", "N", "N", "N", "Ga", "N", "Ga", "Ga", "Ga", "Ga", "Ga", "Ga", "N", "Ga", "N", "N", "N", "N", "N", "N", "N", "Ga", "Ga", "Ga", "Ga", "Ga", "Ga", "Ga", "Ga", "N", "N", "N", "N", "N", "N", "N", "N", "Ga", "Ga", "Ga", "Ga", "Ga", "N", "Ga", "N", "Ga", "N", "Ga", "N", "Ga", "N", "Ga", "N", "Ga", "N", "Ga", "N", "Ga", "N", "Ga", "N", "Ga", "N", "Ga", "N", "Ga", "N", "Ga", "N", "Ga", "N", "Ga", "N", "Ga", "N", "Ga", "N", "Ga", "N", "Ga", "N", "Ga", "N", "Ga", "N", "Ga", "N", "Ga", "N", "Ga", "N", "Ga", "N", "Ga", "N", "Ga", "N", "Ga", "N", "Ga", "N", "Ga", "N", "Ga", "N", "Ga", "Ga", "Ga", "Ga", "N", "N", "N", "N", "Ga", "N", "N", "Ga", "N", "N", "Ga", "Ga", "N", "Ga", "Ga", "N", "Ga", "Ga", "N", "N", "Ga", "N", "Ga", "N", "Ga", "N", "Ga", "N", "N", "N", "Ga", "Ga", "Ga", "N", "N", "Ga", "Ga", "Zr", "Zr", "Zr", "Ga", "Ga", "Zr", "Zr", "Ga", "Ga", "Ga", "Zr", "Ga", "Zr", "Ga", "Ga", "Ga", "Ga", "Ga", "Ga", "Ga", "Ga", "Zr", "Zr", "Zr", "Zr", "Ga", "Ga", "Ga", "Ga", "Ga", "Ga", "Ga", "Ga", "Zr", "Zr", "Zr", "Zr", "Ga", "Ga", "Ga", "Ga", "Ga", "Ga", "Ga", "Ga"], "cartesian_positions_angstrom": [[-5.586, 9.458, -16.385], [-0.016, 2.867, -16.334], [-0.84, 6.761, -16.32], [-4.83, 5.525, -16.246], [-2.343, 4.384, -15.91], [-3.213, 8.108, -15.979], [1.542, 5.476, -15.959], [-7.315, 6.557, -15.652], [-1.988, 2.448, -14.398], [1.964, 3.465, -14.362], [-5.215, 7.766, -14.287], [-4.363, 3.373, -14.27], [-0.012, 0.65, -13.358], [-3.192, 5.887, -13.346], [0.007, 5.034, -13.193], [-6.342, 5.055, -13.161], [-7.948, 5.827, -12.0], [-1.552, 5.848, -11.999], [1.549, 5.828, -11.958], [1.459, 2.665, -11.946], [-4.789, 5.775, -11.929], [-1.478, 2.644, -11.92], [-1.755, 7.858, -11.904], [-4.661, 7.782, -11.876], [-7.977, 5.196, -10.126], [1.598, 5.187, -10.12], [-1.595, 5.203, -10.126], [1.611, 3.227, -10.107], [-4.772, 5.173, -10.088], [-1.612, 3.244, -10.098], [-4.799, 8.427, -10.087], [-4.771, 3.219, -10.08], [0.0, 0.635, -9.218], [-6.381, 5.81, -9.205], [0.002, 5.812, -9.206], [-3.182, 5.825, -9.204], [0.001, 2.587, -9.176], [-6.384, 7.759, -9.171], [-3.182, 2.564, -9.169], [-3.189, 7.773, -9.153], [-6.377, 10.38, -7.35], [0.0, 5.184, -7.344], [-3.184, 5.182, -7.34], [-6.38, 5.186, -7.34], [-0.0, 3.229, -7.362], [-6.378, 8.423, -7.361], [-3.188, 3.228, -7.357], [-3.19, 8.425, -7.349], [1.595, 5.828, -6.447], [-4.782, 5.829, -6.446], [-7.974, 5.83, -6.445], [-1.593, 5.829, -6.442], [-7.971, 7.786, -6.426], [-1.593, 2.589, -6.426], [-4.786, 7.784, -6.423], [-1.592, 7.784, -6.422], [-1.594, 5.193, -4.589], [-1.594, 3.238, -4.604], [1.595, 5.194, -4.591], [1.594, 3.239, -4.605], [-4.782, 5.194, -4.59], [-4.783, 3.239, -4.602], [-7.972, 5.194, -4.59], [-4.784, 8.433, -4.603], [-3.188, 2.599, -3.682], [0.0, 5.836, -3.682], [0.0, 2.599, -3.682], [0.0, 0.642, -3.682], [-3.188, 7.792, -3.682], [-3.188, 5.836, -3.682], [-6.377, 7.792, -3.682], [-6.377, 5.836, -3.682], [0.0, 5.196, -1.841], [0.0, 3.239, -1.841], [0.0, 0.002, -1.841], [-6.377, 8.433, -1.841], [-3.188, 5.196, -1.841], [-3.188, 3.239, -1.841], [-6.377, 5.196, -1.841], [-3.188, 8.433, -1.841], [-1.594, 2.599, -0.92], [1.594, 5.836, -0.92], [1.594, 2.599, -0.92], [-7.971, 5.836, -0.92], [-4.783, 2.599, -0.92], [-1.594, 5.836, -0.92], [-4.783, 7.792, -0.92], [-4.783, 5.836, -0.92], [1.594, 5.196, 0.92], [1.594, 3.239, 0.92], [-7.971, 5.196, 0.92], [-4.783, 8.433, 0.92], [-1.594, 5.196, 0.92], [-1.594, 3.239, 0.92], [-4.783, 5.196, 0.92], [-4.783, 3.239, 0.92], [0.0, 2.599, 1.841], [0.0, 0.642, 1.841], [-6.377, 7.792, 1.841], [-6.377, 5.836, 1.841], [-3.188, 2.599, 1.841], [0.0, 5.836, 1.841], [-3.188, 7.792, 1.841], [-3.188, 5.836, 1.841], [0.0, 0.002, 3.682], [-6.377, 8.433, 3.682], [-6.377, 5.196, 3.682], [-3.188, 8.433, 3.682], [0.0, 5.196, 3.682], [0.0, 3.239, 3.682], [-3.188, 5.196, 3.682], [-3.188, 3.239, 3.682], [1.593, 2.599, 4.59], [-7.972, 5.838, 4.602], [-4.782, 7.793, 4.589], [-4.781, 5.837, 4.603], [-1.594, 2.601, 4.593], [1.592, 5.839, 4.6], [-4.78, 2.598, 4.59], [-1.595, 5.836, 4.606], [1.587, 5.198, 6.426], [-4.776, 5.193, 6.431], [-7.972, 5.198, 6.431], [-1.595, 5.195, 6.437], [-4.773, 3.237, 6.438], [-4.783, 8.435, 6.438], [1.586, 3.243, 6.438], [-1.593, 3.241, 6.443], [-3.181, 7.786, 7.326], [-6.372, 5.84, 7.35], [-0.01, 0.65, 7.348], [-6.384, 7.795, 7.33], [-3.186, 5.828, 7.374], [-0.001, 5.833, 7.369], [-3.181, 2.596, 7.352], [-0.003, 2.604, 7.351], [-3.17, 8.437, 9.166], [-6.407, 10.406, 9.166], [-6.362, 5.195, 9.173], [-6.39, 8.454, 9.179], [-3.176, 5.178, 9.207], [-0.003, 5.196, 9.198], [-3.171, 3.223, 9.214], [-0.01, 3.24, 9.22], [-4.778, 7.806, 10.028], [-7.969, 5.887, 10.031], [-1.597, 7.776, 10.086], [-4.78, 5.864, 10.106], [-7.965, 7.84, 10.109], [-1.598, 5.81, 10.152], [-1.587, 2.577, 10.137], [1.583, 5.812, 10.164], [-4.787, 8.522, 11.806], [-4.756, 3.342, 11.874], [-8.204, 5.313, 11.829], [-4.743, 5.338, 11.967], [-1.311, 5.198, 12.018], [1.574, 3.243, 12.031], [-1.535, 3.173, 12.05], [1.471, 5.3, 12.118], [-3.193, 8.31, 12.93], [-3.27, 2.565, 13.103], [0.061, 2.3, 13.177], [-6.281, 8.334, 13.211], [-3.045, 5.929, 13.796], [-6.681, 5.538, 13.886], [1.508, 5.7, 15.712], [-3.255, 8.345, 15.764], [-5.638, 9.706, 15.71], [-0.892, 6.951, 15.77], [-4.849, 5.767, 15.813], [-2.529, 4.345, 15.956], [-0.096, 3.126, 15.815], [-7.24, 7.069, 16.042], [-2.117, 2.377, 17.804], [-2.817, 6.4, 17.821], [-6.913, 5.019, 17.854], [1.957, 3.869, 17.836], [-0.454, 5.055, 17.815], [-4.505, 3.737, 17.854], [-5.217, 7.696, 17.876], [0.268, 1.183, 17.842], [1.522, 5.722, 19.814], [-2.48, 4.392, 19.744], [-3.257, 8.315, 19.806], [-7.265, 7.022, 19.773], [-0.881, 7.003, 20.187], [-4.863, 5.728, 20.21], [-5.652, 9.616, 20.219], [-0.079, 3.128, 20.234], [-0.485, 5.067, 22.014], [-4.463, 3.767, 22.029], [-5.264, 7.664, 22.04], [0.325, 1.179, 22.045], [-2.074, 2.46, 22.416], [-2.873, 6.366, 22.408], [-6.858, 5.073, 22.445], [1.92, 3.772, 22.439], [-2.341, 4.46, 24.304], [-3.378, 8.265, 24.352], [-7.112, 7.059, 24.4], [1.395, 5.688, 24.372], [-0.91, 7.103, 24.323], [-4.837, 5.613, 24.332], [-5.708, 9.707, 24.339], [-0.024, 3.046, 24.32]]}, "structure_relaxed_in_r2scan": {"lattice_angstrom": [[3.188, 5.194, 0.0], [-9.565, 5.194, 0.0], [-2.839, 3.443, 42.515]], "species": ["Zr", "Zr", "Zr", "Zr", "Ga", "Ga", "Ga", "Ga", "Ga", "Ga", "Ga", "Ga", "Zr", "Zr", "Zr", "Zr", "N", "N", "N", "Ga", "N", "Ga", "Ga", "Ga", "Ga", "Ga", "Ga", "N", "Ga", "N", "N", "N", "N", "N", "N", "N", "Ga", "Ga", "Ga", "Ga", "Ga", "Ga", "Ga", "Ga", "N", "N", "N", "N", "N", "N", "N", "N", "Ga", "Ga", "Ga", "Ga", "Ga", "N", "Ga", "N", "Ga", "N", "Ga", "N", "Ga", "N", "Ga", "N", "Ga", "N", "Ga", "N", "Ga", "N", "Ga", "N", "Ga", "N", "Ga", "N", "Ga", "N", "Ga", "N", "Ga", "N", "Ga", "N", "Ga", "N", "Ga", "N", "Ga", "N", "Ga", "N", "Ga", "N", "Ga", "N", "Ga", "N", "Ga", "N", "Ga", "N", "Ga", "N", "Ga", "N", "Ga", "N", "Ga", "N", "Ga", "N", "Ga", "N", "Ga", "N", "Ga", "Ga", "Ga", "Ga", "N", "N", "N", "N", "Ga", "N", "N", "Ga", "N", "N", "Ga", "Ga", "N", "Ga", "Ga", "N", "Ga", "Ga", "N", "N", "Ga", "N", "Ga", "N", "Ga", "N", "Ga", "N", "N", "N", "Ga", "Ga", "Ga", "N", "N", "Ga", "Ga", "Zr", "Zr", "Zr", "Ga", "Ga", "Zr", "Zr", "Ga", "Ga", "Ga", "Zr", "Ga", "Zr", "Ga", "Ga", "Ga", "Ga", "Ga", "Ga", "Ga", "Ga", "Zr", "Zr", "Zr", "Zr", "Ga", "Ga", "Ga", "Ga", "Ga", "Ga", "Ga", "Ga", "Zr", "Zr", "Zr", "Zr", "Ga", "Ga", "Ga", "Ga", "Ga", "Ga", "Ga", "Ga"], "cartesian_positions_angstrom": [[-5.564, 9.521, -16.366], [-0.013, 2.874, -16.296], [-0.801, 6.78, -16.308], [-4.797, 5.562, -16.251], [-2.314, 4.44, -15.929], [-3.194, 8.131, -15.93], [1.554, 5.495, -15.876], [-7.287, 6.533, -15.571], [-1.997, 2.606, -14.328], [1.985, 3.457, -14.312], [-5.167, 7.834, -14.277], [-4.405, 3.381, -14.269], [-0.01, 0.714, -13.405], [-3.212, 5.841, -13.358], [-0.009, 5.039, -13.196], [-6.396, 4.994, -13.134], [-7.96, 5.86, -11.982], [-1.569, 5.88, -11.987], [1.566, 5.821, -11.949], [1.453, 2.68, -11.938], [-4.801, 5.783, -11.92], [-1.423, 2.642, -11.91], [-1.833, 7.882, -11.906], [-4.635, 7.796, -11.877], [-7.979, 5.212, -10.138], [1.599, 5.203, -10.127], [-1.595, 5.224, -10.148], [1.61, 3.246, -10.089], [-4.777, 5.188, -10.094], [-1.606, 3.26, -10.093], [-4.797, 8.445, -10.063], [-4.775, 3.238, -10.063], [0.0, 0.654, -9.201], [-6.384, 5.83, -9.191], [0.0, 5.83, -9.199], [-3.182, 5.843, -9.194], [0.002, 2.605, -9.178], [-6.381, 7.778, -9.176], [-3.184, 2.584, -9.186], [-3.191, 7.794, -9.154], [-6.377, 10.39, -7.359], [-0.001, 5.198, -7.358], [-3.184, 5.192, -7.354], [-6.381, 5.197, -7.35], [-0.0, 3.242, -7.348], [-6.379, 8.434, -7.344], [-3.186, 3.238, -7.349], [-3.19, 8.436, -7.331], [1.594, 5.836, -6.442], [-4.782, 5.836, -6.441], [-7.975, 5.838, -6.437], [-1.593, 5.837, -6.438], [-7.972, 7.793, -6.429], [-1.594, 2.597, -6.431], [-4.787, 7.791, -6.426], [-1.59, 7.792, -6.428], [-1.594, 5.196, -4.597], [-1.594, 3.24, -4.597], [1.594, 5.197, -4.599], [1.593, 3.241, -4.595], [-4.782, 5.196, -4.597], [-4.782, 3.241, -4.595], [-7.972, 5.196, -4.596], [-4.783, 8.435, -4.594], [-3.188, 2.599, -3.682], [0.0, 5.836, -3.682], [0.0, 2.599, -3.682], [0.0, 0.642, -3.682], [-3.188, 7.792, -3.682], [-3.188, 5.836, -3.682], [-6.377, 7.792, -3.682], [-6.377, 5.836, -3.682], [0.0, 5.196, -1.841], [0.0, 3.239, -1.841], [0.0, 0.002, -1.841], [-6.377, 8.433, -1.841], [-3.188, 5.196, -1.841], [-3.188, 3.239, -1.841], [-6.377, 5.196, -1.841], [-3.188, 8.433, -1.841], [-1.594, 2.599, -0.92], [1.594, 5.836, -0.92], [1.594, 2.599, -0.92], [-7.971, 5.836, -0.92], [-4.783, 2.599, -0.92], [-1.594, 5.836, -0.92], [-4.783, 7.792, -0.92], [-4.783, 5.836, -0.92], [1.594, 5.196, 0.92], [1.594, 3.239, 0.92], [-7.971, 5.196, 0.92], [-4.783, 8.433, 0.92], [-1.594, 5.196, 0.92], [-1.594, 3.239, 0.92], [-4.783, 5.196, 0.92], [-4.783, 3.239, 0.92], [0.0, 2.599, 1.841], [0.0, 0.642, 1.841], [-6.377, 7.792, 1.841], [-6.377, 5.836, 1.841], [-3.188, 2.599, 1.841], [0.0, 5.836, 1.841], [-3.188, 7.792, 1.841], [-3.188, 5.836, 1.841], [0.0, 0.002, 3.682], [-6.377, 8.433, 3.682], [-6.377, 5.196, 3.682], [-3.188, 8.433, 3.682], [0.0, 5.196, 3.682], [0.0, 3.239, 3.682], [-3.188, 5.196, 3.682], [-3.188, 3.239, 3.682], [1.592, 2.598, 4.598], [-7.972, 5.836, 4.594], [-4.784, 7.792, 4.598], [-4.781, 5.836, 4.593], [-1.594, 2.599, 4.6], [1.593, 5.838, 4.591], [-4.781, 2.596, 4.598], [-1.596, 5.835, 4.596], [1.586, 5.196, 6.429], [-4.78, 5.191, 6.43], [-7.975, 5.196, 6.434], [-1.601, 5.193, 6.437], [-4.782, 3.235, 6.436], [-4.788, 8.433, 6.435], [1.584, 3.24, 6.434], [-1.599, 3.239, 6.438], [-3.19, 7.781, 7.342], [-6.372, 5.838, 7.334], [-0.01, 0.647, 7.336], [-6.388, 7.794, 7.346], [-3.194, 5.826, 7.361], [-0.007, 5.834, 7.345], [-3.187, 2.595, 7.361], [-0.007, 2.601, 7.359], [-3.189, 8.43, 9.171], [-6.406, 10.406, 9.176], [-6.361, 5.188, 9.167], [-6.393, 8.453, 9.179], [-3.188, 5.172, 9.214], [-0.015, 5.2, 9.188], [-3.187, 3.22, 9.206], [-0.016, 3.245, 9.201], [-4.795, 7.786, 10.06], [-7.961, 5.891, 10.007], [-1.609, 7.761, 10.098], [-4.789, 5.845, 10.106], [-7.978, 7.849, 10.123], [-1.608, 5.805, 10.126], [-1.591, 2.584, 10.141], [1.576, 5.826, 10.114], [-4.83, 8.492, 11.836], [-4.763, 3.296, 11.881], [-8.075, 5.283, 11.802], [-4.771, 5.3, 11.99], [-1.301, 5.18, 12.022], [1.497, 3.239, 12.013], [-1.505, 3.142, 12.038], [1.362, 5.309, 12.067], [-3.218, 8.25, 12.946], [-3.218, 2.613, 13.104], [0.08, 2.052, 13.188], [-6.396, 8.61, 13.203], [-2.987, 5.881, 13.77], [-6.628, 5.616, 13.822], [1.587, 5.76, 15.836], [-3.235, 8.326, 15.806], [-5.572, 9.764, 15.692], [-0.827, 6.989, 15.789], [-4.798, 5.743, 15.764], [-2.428, 4.368, 15.961], [0.022, 3.186, 15.747], [-7.154, 7.103, 16.02], [-2.043, 2.435, 17.869], [-2.786, 6.404, 17.847], [-6.831, 5.063, 17.868], [2.007, 3.857, 17.892], [-0.397, 5.081, 17.838], [-4.451, 3.764, 17.843], [-5.171, 7.702, 17.892], [0.355, 1.211, 17.851], [1.584, 5.753, 19.833], [-2.445, 4.424, 19.771], [-3.203, 8.337, 19.81], [-7.222, 7.033, 19.813], [-0.823, 7.027, 20.14], [-4.827, 5.747, 20.162], [-5.607, 9.616, 20.164], [-0.037, 3.16, 20.169], [-0.434, 5.11, 22.0], [-4.415, 3.783, 21.998], [-5.24, 7.68, 22.028], [0.368, 1.193, 22.017], [-2.012, 2.508, 22.345], [-2.845, 6.379, 22.311], [-6.821, 5.07, 22.358], [1.948, 3.798, 22.365], [-2.274, 4.511, 24.231], [-3.411, 8.242, 24.278], [-7.069, 7.07, 24.33], [1.393, 5.711, 24.3], [-0.897, 7.177, 24.246], [-4.8, 5.583, 24.265], [-5.674, 9.775, 24.279], [0.023, 3.04, 24.286]]}}], "notes_on_the_results": {"notes": ["in 1 of its 2 cells the two crystals have mixed, so the interface isn't abrupt: the barrier there is that of the mixed layer found, and not of the contact's own crystal and face, and the interface energy includes the heat of that reaction, as far as this thin cell and short search let it go", "the search could add or remove atoms at the chemical potentials given, as if from a reservoir, and the interface energy includes what that gained; had the two crystals been their only source, with pure elements left over, the same cells would give 1.57 J/m², or less if those elements reacted in turn"]}, "run_times": ["structure search with the learned potential PET-MAD, 2 runs (166 to 206 atoms): 847 to 1,028 s each on 16 vCPUs (AMD EPYC).", "r²SCAN relaxation in our DFT code, 2 runs (166 to 206 atoms): 213 to 527 s each on 16 vCPUs (Intel Xeon).", "r²SCAN single point in our DFT code (166 atoms): 1,342 s on 16 vCPUs (Intel Xeon).", "r²SCAN single point in our DFT code (206 atoms): 238 s on 60 vCPUs (Intel Xeon)."]}